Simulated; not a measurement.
{"property": "binding of a point defect to a dislocation", "host": "ZnS", "host_structure": "zinc-blende", "dislocation": "perfect screw dislocation", "burgers_vector": "1/2⟨110⟩, 3.81 Å long", "line": "⟨110⟩", "form": "shuffle set, in the middle of a six-membered ring (rings as seen along the line)", "defect": "Mg in place of Zn", "series": ["Substitutes for Zn, and its vacancy, at the perfect screw dislocation (shuffle set) in ZnS, by defect", "Mg in place of Zn at the dislocations of ZnS, by dislocation"], "definition": "The defect's energy in the perfect crystal less that at its best place found at the core, each over the same cell without it, so that a positive value means attraction. The defect is defined by the atoms added and removed, and may take any shape. The main value has the Fermi level at the middle of each method's own gap, and on each side the charge that HSE06 makes stable there, among those found. The cores' own bands keep their filling.", "cell": "A periodic cell of 576 atoms, 15.2 Å long along the line, has two straight dislocations of opposite sign. Each lies 19 Å from the nearest other, and the cell was strained to cancel its mean stress, except along the line. They were begun undissociated, and the cell is too small for widely split partials. One dislocation takes the defect.", "method": "Plane-wave PAW DFT in our DFT code, at 0 K, with no vibrations or spin–orbit coupling. Every run has a cutoff of 330 eV (the middle of its fade, and below the program's default for many elements) and Gaussian smearing of 0.01 eV. r²SCAN relaxed the structures, at its own lattice. The values in HSE06 and a dielectric-dependent r²SCAN hybrid (18.4% exact exchange, which is 1/ε∞ in r²SCAN) are single points on those. Each supercell's energy follows our DFT code's search for lower electronic states, magnetic ones included. The reference is a perfect supercell of 576 atoms with the same length along the line. Forces are under 0.02 eV/Å, at the k-point (¼, ¼, ¼). Charged cells have Kumagai and Oba's correction, with r²SCAN's static permittivity (a mean of 8.5), and the two cells are aligned by the potential at the atoms farthest from the cores. A charge counts only where our own test finds its carriers bound to the defect, and not spread through the cell or along a core. A carrier that only a hybrid's own relaxation would trap is missed.", "search": "At the core the learned potential PET-MAD made 58 relaxations, from unlike sites and from random leaps. At each charge of the main search another learned potential relaxed 38 starts. DFT relaxed 11 structures: the lowest of those and some sites picked for their strain or bonding, and at other charges its own lowest and some with a bond opened. The perfect crystal was searched likewise, with 3 in DFT.", "known_errors": "This kind of calculation missed its small check against measurements. In Si, r²SCAN binds neutral O 44% and neutral B 90% more strongly than measured, and neutral Au 53% more weakly, though measurements average over sites. A weaker check of sites, mostly against images of nitride alloys, passed with 9 of 10: in eight cases in GaN, AlN and diamond (four from one experiment) r²SCAN puts the solute on the observed side of the core, as its size alone would, and in GaN it picks the dislocation that gathers more Al, but not the one that gathers more Mg. Binding energies in other hosts, and the charge levels, are unchecked. In 15 repeats, a cell with 1.8 times the atoms changed r²SCAN's binding by 0.025 eV (3%) on average, and by up to 0.08 eV (20%) for a charged dopant in GaAs. In 5, a longer line changed it by 0.016 eV (1%) on average. In 29 random cases, two searches from different seeds, one twice as wide and neither with exchanges of atoms, gave main values within 0.05 eV in 25. For a vacancy and an interstitial in SiC they differed by 0.6 and 0.7 eV (19 and 66%). In 6 cases the energy at some charge differed by over 0.1 eV, so the other charges and the levels are less sure. On 67 bindings in 14 semiconductors, r²SCAN in VASP differed by 0.024 eV (2%) on average, and at most by 0.18 eV (43%), for Cu in InP. That leaves out five in which VASP ended in another spin state, and those in which it gave no value. In 58 tests of r²SCAN, PBEsol and RPBE on small cells, these settings gave forces within 0.5% of those at 600 eV with the default cores.", "charge": {"at_the_core": 0, "in_the_perfect_crystal": 0}, "binding_energy_eV": {"r²SCAN": 0.32, "HSE06": 0.31, "dielectric-dependent r²SCAN hybrid": 0.31}, "agreement": "All find attraction. They span 0.01 eV, or 3% of their mean size.", "by_charge": {"+2": {"r²SCAN at the core": "leaves holes in a band", "r²SCAN in the perfect crystal": "leaves holes in a band"}, "0": {"r²SCAN at the core": "4 S at 2.47–2.51 Å, 0.0 μB", "r²SCAN in the perfect crystal": "4 S at 2.42 Å, 0.0 μB", "binding_eV": {"r²SCAN": 0.32, "HSE06": 0.31}}, "−2": {"r²SCAN at the core": "leaves electrons in a band", "r²SCAN in the perfect crystal": "leaves electrons in a band"}}, "charge_levels": {"about": "Transitions between the charges that count, in eV above the perfect crystal's valence edge, so with no shallow, hydrogen-like ones. HSE06 has only the charges that r²SCAN makes stable in or near its gap, at the core or in the crystal. The core's are given only within the window in which the clean core stays neutral, as judged by the clean array's bands and by opening a bond to trap two carriers. Here it's narrowed by a deeper trap, which separate runs found by relaxing a guest's charged form without the guest.", "r²SCAN": {"crystal's_gap": 2.71, "in_the_perfect_crystal": "none found", "window": [0.12, 2.52], "at_the_core": "none found", "binding_eV_with_the_Fermi_level_at_the_window's_ends": [0.32, 0.32]}, "HSE06": {"crystal's_gap": 3.38, "in_the_perfect_crystal": "none found", "window": [0.43, 3.19], "at_the_core": "none found", "binding_eV_with_the_Fermi_level_at_the_window's_ends": [0.31, 0.31]}}, "by_place": {"about": "r²SCAN's binding at each unlike place that it relaxed, with the charge 0 there and in the perfect crystal.", "columns": ["x from the core's middle (Å)", "y", "the clean site's volume (% over the crystal's)", "nearest atoms", "binding (eV)"], "rows": [[1.3, -0.9, 0.8, "4 S at 2.47–2.51 Å", 0.32], [-1.9, -0.7, 0.5, "4 S at 2.40–2.56 Å", 0.23], [-3.2, 2.3, -2.5, "4 S at 2.41–2.43 Å", 0.05], [-4.1, -4.0, 0.9, "4 S at 2.40–2.45 Å", 0.04], [10.3, -7.1, 0.0, "4 S at 2.41–2.42 Å", 0.0, "between the dislocations"]]}, "structures_in_r²SCAN": {"about": "Of the main states. Atoms are given in Å from the guest, with z along the line, and at the core y normal to {111}. The crystal's nearest neighbours are 2.33 Å apart. A Löwdin charge depends on its basis, and suits only a comparison of the two places.", "clean_core": {"period_ang": 3.81, "in_7.62_ang_of_line": {"rings_of_3_4_5_or_7_atoms": {}, "atoms_without_their_four_usual_neighbours": {}}, "shortest_and_longest_bonds_ang": {"Zn–S": [2.28, 2.53]}, "least_and_greatest_bond_angle_deg": [91, 132]}, "at_the_core": {"ang_from_the_core's_middle": 1.6, "clean_site's_Voronoi_volume_percent_over_the_crystal's": 0.8, "clean_site's_neighbours": {"S": 4}, "electron's_potential_energy_at_the_clean_site_over_the_far_atoms'_eV": -0.13, "nearest_atoms": "4 S at 2.47–2.51 Å", "ang_off_its_site": 0.07, "host_atoms_that_moved_over_0.3_bonds": 0, "Lowdin_charge_e": 1.46, "moment_added_to_the_cell_muB": 0.0, "atoms": ["Mg 0.00 0.00 0.00", "S 1.25 -0.86 1.95", "S 1.22 -0.91 -1.95", "S -2.16 -0.75 -1.02", "S -0.10 2.26 1.09", "Zn -1.27 3.09 -0.69", "Zn -3.32 0.07 0.76", "S -0.09 2.15 -2.75", "S -2.06 -0.72 2.82", "Zn 3.37 -0.09 -1.66", "Zn 2.10 3.03 0.84", "Zn 1.23 -3.17 1.67", "Zn -2.11 -3.08 -0.75", "Zn 0.03 -0.07 -3.81", "Zn 0.06 -0.04 3.83", "Zn 3.41 -0.07 2.17", "Zn 1.23 -3.22 -2.16", "S 3.23 2.22 -1.13", "S -3.43 2.35 0.01", "S -0.98 -3.87 1.21"]}, "in_the_perfect_crystal": {"nearest_atoms": "4 S at 2.42 Å", "ang_off_its_site": 0.0, "host_atoms_that_moved_over_0.3_bonds": 0, "Lowdin_charge_e": 1.45, "moment_added_to_the_cell_muB": 0.0, "relaxation_volume_from_the_cell's_pressure_ang3": 5.9, "atoms": ["Mg 0.00 0.00 0.00", "S 1.14 -0.81 -1.97", "S 1.14 -0.81 1.97", "S 0.00 2.42 0.00", "S -2.28 -0.81 0.00", "Zn 0.00 0.00 -3.83", "Zn 0.00 0.00 3.84", "Zn -3.33 0.00 -1.92", "Zn -2.22 -3.13 0.00", "Zn -1.11 3.14 -1.92", "Zn -3.33 0.00 1.92", "Zn -1.11 3.14 1.92", "Zn 2.22 3.14 0.00", "Zn 1.11 -3.13 -1.92", "Zn 1.11 -3.13 1.92", "Zn 3.33 0.00 -1.92", "Zn 3.33 0.00 1.92"]}}, "run_times": ["r²SCAN relaxation of the host alone in the dipole's cell, with a search for lower electronic states, in our DFT code (576 atoms): 40 s on one H100.", "a search of a defect's sites and shapes, with the learned potential PET-MAD, 2 runs (576 atoms): 217 to 230 s each on 16 vCPUs (AMD EPYC).", "r²SCAN relaxation of the defect in the dipole's cell, with a search for lower electronic states, in our DFT code, 11 runs (576 atoms): 41 to 53 s each on one H100.", "relaxations with a learned potential, and not DFT, 6 runs (576 atoms): 5 to 7 s each on one shared H100.", "HSE06 single point of the defect in the dipole's cell, with a search for lower electronic states, in our DFT code, 2 runs (576 atoms): 99 to 100 s each on one H100.", "HSE06 single point of the host alone in the dipole's cell, with a search for lower electronic states, in our DFT code (576 atoms): 89 s on one H100.", "r²SCAN relaxation of carriers that the clean core traps, in the dipole's cell, with a search for lower electronic states, in our DFT code, 2 runs (576 atoms): 45 to 57 s each on one H100.", "dielectric-dependent r²SCAN hybrid single point of the defect in the dipole's cell, with a search for lower electronic states, in our DFT code (576 atoms): 141 s on one H100.", "dielectric-dependent r²SCAN hybrid single point of the host alone in the dipole's cell, with a search for lower electronic states, in our DFT code (576 atoms): 123 s on one H100.", "r²SCAN relaxation of the host alone in the perfect supercell, with a search for lower electronic states, in our DFT code (576 atoms): 36 s on one H100.", "r²SCAN relaxation of the defect in the perfect supercell, with a search for lower electronic states, in our DFT code, 3 runs (576 atoms): 46 to 49 s each on one H100.", "HSE06 single point of the defect in the perfect supercell, with a search for lower electronic states, in our DFT code (576 atoms): 96 s on one H100.", "HSE06 single point of the host alone in the perfect supercell, with a search for lower electronic states, in our DFT code (576 atoms): 92 s on one H100.", "dielectric-dependent r²SCAN hybrid single point of the defect in the perfect supercell, with a search for lower electronic states, in our DFT code (576 atoms): 126 s on one H100.", "dielectric-dependent r²SCAN hybrid single point of the host alone in the perfect supercell, with a search for lower electronic states, in our DFT code (576 atoms): 130 s on one H100."]}